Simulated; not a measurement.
{"formula": "Ag2HfI8", "space_group": "C2/m", "property": "electric field gradients and quadrupole couplings", "method": {"name": "r²SCAN+rVV10", "program": "dft", "known_error": "In our tests on 74 crystals, 83 quadrupole couplings of various elements lay typically 10% from the measured ones, and within 25% four times in five, though small ones can be far off."}, "notes": ["The gradients are for atoms at rest. Vzz is the tensor's principal value of largest size. A coupling is the size of eQVzz/h, for the isotope's tabulated quadrupole moment Q (Stone, IAEA, INDC(NDS)-0833, 2021). A site's number counts its element's sites in the structure's order.", "Spin–orbit coupling is left out, which can move the gradients at and beside Hf and I. In our tests it moved some heavy elements' by next to nothing, and Bi's in Bi₂Se₃ by over half.", "The remaining notes are on the crystal's structure and ground state.", "The gap of a halide in r²SCAN+rVV10 is typically 25 to 35% too narrow, by our tests."], "caution": "The crystal's structure or ground state is in some doubt; see the notes after the results.", "values": {"sites": {"Ag": {"Vzz_1e21_V_per_m2": 11.3, "asymmetry": 0.2}, "Hf": {"Vzz_1e21_V_per_m2": -8.51, "asymmetry": 0.7, "isotope": "177Hf", "quadrupole_coupling_size_MHz": 693, "highest_NQR_line_MHz": 141}, "I1": {"Vzz_1e21_V_per_m2": -37.1, "asymmetry": 0.5, "Vzz_axis": "along b", "isotope": "127I", "quadrupole_coupling_size_MHz": 618, "highest_NQR_line_MHz": 177}, "I2": {"Vzz_1e21_V_per_m2": 131, "asymmetry": 0.08, "Vzz_axis": "towards a neighbouring I", "isotope": "127I", "quadrupole_coupling_size_MHz": 2178, "highest_NQR_line_MHz": 653}, "I3": {"Vzz_1e21_V_per_m2": -24.3, "asymmetry": 0.33, "Vzz_axis": "at 85° to its shortest bond (to Ag)", "isotope": "127I", "quadrupole_coupling_size_MHz": 404, "highest_NQR_line_MHz": 119}}}, "structure": {"cell": {"a": 11.579, "b": 11.325, "c": 7.154, "beta": 108.95}, "sites": [["Ag", "4i", 0.1395, 0, 0.5933], ["Hf", "2a", 0, 0, 0], ["I", "4i", 0.2399, 0, 0.2941], ["I", "4i", 0.4124, 0, 0.8162], ["I", "8j", 0.0804, 0.1859, 0.8032]], "relaxed_in": "r²SCAN+rVV10", "starting_structure": "a calculated one from the Alexandria database"}, "ground_state": {"method": "r²SCAN+rVV10", "program": "dft", "energy_above_hull_meV_per_atom": 60, "magnetic_order": "none"}, "notes_on_the_results": {"notes": ["By Löwdin's projections, I1's p orbital along the axis of Vzz holds 1.90 electrons, and the two across it 1.69 each on average; I2's p orbital along the axis of Vzz holds 1.13 electrons, and the two across it 1.97 each on average; I3's p orbital along the axis of Vzz holds 1.85 electrons, and the two across it 1.72 each on average. These counts move charge from anions to cations, so they compare only between sites with like neighbours, and to about 0.03 electron. In our tests such counts followed large changes of a gradient, but not always those of about 10%.", "The remaining notes are on the crystal's structure and ground state.", "The crystal's relaxation moved far from the starting structure."]}, "run_times": {"this_property": ["r²SCAN+rVV10 single point with electric field gradients (11 atoms, 96 k-points): 16 s on 16 vCPUs (Intel Xeon).", "r²SCAN+rVV10 single point (11 atoms, 96 k-points): 38 s on 16 vCPUs (Intel Xeon).", "Together these used 14 vCPU-minutes."]}}